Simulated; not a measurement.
{"formula": "Ba3Pd2Sb4", "space_group": "C2/m", "property": "electric field gradients and quadrupole couplings", "method": {"name": "r²SCAN+rVV10", "program": "our DFT code", "known_error": "In our tests on 74 crystals, 83 quadrupole couplings of various elements lay typically 10% from the measured ones, and within 25% four times in five, though small ones can be far off."}, "notes": ["The gradients are for atoms at rest. Vzz is the tensor's principal value of largest size. A coupling is the size of eQVzz/h, for the isotope's tabulated quadrupole moment Q (Stone, IAEA, INDC(NDS)-0833, 2021). A site's number counts its element's sites in the structure's order.", "Spin–orbit coupling is left out, which can move the gradients at and beside Sb. In our tests it moved some heavy elements' by next to nothing, and Bi's in Bi₂Se₃ by over half.", "The gradient at Pd is what is left of large parts that cancel. In our repeats of gradients over 0.3 × 10²¹ V/m² that passed our other checks, our DFT code's and VASP's sizes differed by over a quarter at 3 of 36 sites of Pd and 12 of 55 of Pt."], "caution": "Some of these results are doubtful; see the notes after them.", "values": {"sites": {"Ba1": {"Vzz_1e21_V_per_m2": -4.55, "asymmetry": 0.86, "isotope": "137Ba", "quadrupole_coupling_size_MHz": 25.9, "highest_NQR_line_MHz": 14.5}, "Ba2": {"Vzz_1e21_V_per_m2": -3.02, "asymmetry": 0.23, "isotope": "137Ba", "quadrupole_coupling_size_MHz": 17.2, "highest_NQR_line_MHz": 8.68}, "Pd": {"Vzz_1e21_V_per_m2": -6.45, "asymmetry": 0.61, "isotope": "105Pd", "quadrupole_coupling_size_MHz": 103, "highest_NQR_line_MHz": 29.0}, "Sb1": {"Vzz_1e21_V_per_m2": 34.2, "asymmetry": 0.42, "Vzz_axis": "towards a neighbouring Sb", "isotope": "121Sb", "quadrupole_coupling_size_MHz": 449, "highest_NQR_line_MHz": 130}, "Sb2": {"Vzz_1e21_V_per_m2": -34.6, "asymmetry": 0.99, "isotope": "121Sb", "quadrupole_coupling_size_MHz": 454, "highest_NQR_line_MHz": 120}}}, "structure": {"cell": {"a": 12.624, "b": 4.815, "c": 9.329, "beta": 97.74}, "sites": [["Ba", "2a", 0, 0, 0], ["Ba", "4i", 0.3413, 0, 0.3382], ["Pd", "4i", 0.3938, 0, 0.7126], ["Sb", "4i", 0.0645, 0, 0.3805], ["Sb", "4i", 0.2843, 0, 0.9288]], "relaxed_in": "r²SCAN+rVV10", "starting_structure": "a calculated one from the Alexandria database"}, "ground_state": {"method": "r²SCAN+rVV10", "program": "our DFT code", "energy_above_hull_meV_per_atom": 14, "magnetic_order": "none"}, "notes_on_the_results": {"notes": ["By Löwdin's projections, Sb1's p orbital along the axis of Vzz holds 0.97 electrons, and the two across it 1.34 each on average; Sb2's p orbital along the axis of Vzz holds 1.42 electrons, and the two across it 1.03 each on average. These counts move charge from anions to cations, so they compare only between sites with like neighbours, and to about 0.03 electron. In our tests such counts followed large changes of a gradient, but not always those of about 10%.", "At Ba1, Ba2 and Pd, a coarser mesh of k-points may change the gradient by up to a quarter, or by 0.04 × 10²¹ V/m² where it is small.", "Where the asymmetry is near 1, Vzz's sign and axis say little."]}, "run_times": {"this_property": ["Our DFT code, r²SCAN+rVV10 single point with electric field gradients, 2 runs (9 atoms): 24 s (750 k-points) and 40 s (1,600 k-points) on 16 vCPUs (AMD EPYC).", "Our DFT code, r²SCAN+rVV10 single point (9 atoms, 320 k-points): 28 s on 16 vCPUs (AMD EPYC).", "Together these used 25 vCPU-minutes."]}}